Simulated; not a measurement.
{"formula": "BaSeCl", "space_group": "Immm", "property": "effective masses", "method": {"name": "r²SCAN+rVV10 without spin–orbit coupling or phonons, as the bare bands' conductivity masses, averaged over each edge's carriers at 300 K", "program": "The DFT code and BoltzTraP2 26.3.1", "known_error": "In our tests against HSE06 with spin–orbit coupling, r²SCAN's mean masses were 8% off for the electrons of 12 semiconductors and 13% off for the holes of nine, which were mostly too light."}, "notes": ["A carrier's mass is the harmonic mean over directions.", "The distance to the next band is the least at one k-point, among the states within 0.1 eV of the edge.", "Values are capped at 50 mₑ. A heavier mass is only rough, and the interpolation's noise can make it far too light.", "Coordinates of k are in the reciprocal axes of the conventional cell.", "The remaining notes are on the crystal's structure and ground state.", "The gap in r²SCAN+rVV10 is typically 20 to 30% too narrow, by our tests."], "structure": {"cell": {"a": 4.596, "b": 5.783, "c": 15.043}, "sites": [["Ba", "4i", 0, 0, 0.3599], ["Se", "4g", 0, 0.2919, 0], ["Cl", "4j", 0.5, 0, 0.2197]], "relaxed_in": "r²SCAN+rVV10", "starting_structure": "a calculated one from the Alexandria database"}, "values": {"electron_mass_mₑ": 0.39, "electron_masses_by_direction_mₑ": {"along b": 0.13, "along a": 6.0, "along c": "over 50"}, "electron_density_of_states_mass_mₑ": 2.7, "effective_density_of_conduction_states_at_300_K_per_cm3": 1.1e+20, "conduction_bottom_at": "near k = (0, 0.5, 0)", "distance_to_the_next_conduction_band_eV": 1.24, "hole_mass_mₑ": 1.7, "hole_masses_by_direction_mₑ": {"along a": 1.1, "along b": 1.1, "along c": "over 50"}, "hole_density_of_states_mass_mₑ": 3.2, "effective_density_of_valence_states_at_300_K_per_cm3": 1.5e+20, "valence_top_at": "zone-boundary point k = (0, 0, 1)", "distance_to_the_next_valence_band_eV": 0.0}, "ground_state": {"method": "r²SCAN+rVV10", "program": "dft", "energy_above_hull_meV_per_atom": 26, "magnetic_order": "none"}, "notes_on_the_results": {"notes": ["Electrons, whose edge lies at a point near k = (0, 0.5, 0): 0.13 mₑ along b, 6.02 along a and 510 along c, with a harmonic mean of 0.39. Their density-of-states mass, with all bands and valleys, is 2.67 mₑ. At the edge's own wavevector, the next band lies 1.36 eV higher. Among the states within 0.1 eV of the edge, that vertical distance falls to about 1.24 eV.", "Holes, whose edge lies at the zone-boundary point k = (0, 0, 1): 1.06 mₑ along a, 1.15 along b and 200 along c, with a harmonic mean of 1.65. Their density-of-states mass, with all bands and valleys, is 3.24 mₑ. At the edge's own wavevector, the next band lies 0.06 eV lower. Among the states within 0.1 eV of the edge, that vertical distance falls to zero."]}, "run_times": {"this_property": ["r²SCAN+rVV10 single point with band energies (6 atoms, 48 k-points, bands at 50 k-points): 9 s on 4 vCPUs (AMD EPYC).", "r²SCAN+rVV10 single point with band energies, 5 runs (6 atoms, 48 k-points): from 6 s (bands at 263 k-points) to 11 s (bands at 320 k-points) on 16 vCPUs, summing to 42 s.", "BoltzTraP2, band interpolation and Boltzmann transport (6 atoms, 3 bands, 768 irreducible k-points): 25 s on 4 vCPUs (AMD EPYC).", "Together these used 13 vCPU-minutes."]}}